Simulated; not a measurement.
{"property": "adsorption energy", "adsorbate": "triazole", "adsorbate_name": "1,2,4-triazole", "adsorbate_formula": "C2H3N3", "surface": "dried amorphous SiO₂, with strained, exposed Si and 1.4 free OH per nm²", "series": ["Adsorption of aromatic rings on dried amorphous SiO₂, with strained, exposed Si and 1.4 free OH per nm², changing the ring", "Adsorption of triazole on amorphous SiO₂, changing how the surface is ended"], "definition": "The energy of the slab with one adsorbate, less those of the relaxed clean slab and the free adsorbate, so that a negative one means binding. It has no zero-point, thermal or spin–orbit term.", "method": "Plane-wave PAW DFT, with a dipole correction and Gaussian smearing of 0.01 eV, extrapolated to none. r²SCAN+rVV10 relaxed the slabs at a cutoff of 570 eV with the Γ point. rev-vdW-DF2, RPBE-D3, HSE06-D3 and ωB97M-V are self-consistent single points on those structures, at 510 eV (570 for ωB97M-V). D3 is the dftd3 library's, with zero damping for RPBE and Becke–Johnson damping for HSE06. The free adsorbate is in a box, at Γ. The DFT code's cutoffs are the middle of a smooth edge, and its single points have its search for lower electronic states. The slab's runs have no spin, and that with the adsorbate was tested for a magnetic state.", "slab": "The slab was cut from a glass that the learned potential PET-MAD-S 1.6 quenched from the melt, and that r²SCAN+rVV10 relaxed to zero stress. Its lower part is held, and the cut bonds there are capped with H or OH. That potential chose which silanols to condense, and annealed the top, and r²SCAN+rVV10 then chose among several forms. Its cell has 58 O, 29 Si and 8 H, and one adsorbate on one side, which is 0.69 per nm².", "search": "The learned potential PET-MAD with D3 and another learned potential proposed poses from 240 starts and 48 further moves. DFT took a few steps in 10 trials, and went on to relax 5. The search was for the whole molecule, and didn't look for its reactions, whose products may lie much lower. Starts were put in contact, so a barrier may lie between the gas and a structure here.", "known_errors": "Against 14 measured energies of small molecules on hydroxylated silica, r²SCAN+rVV10 failed our check. It missed them by 0.51 eV on average (95% of their mean), mostly binding too strongly, and changes between like cases by 0.30 eV (326%). The other methods' errors in the energies were 83% in rev-vdW-DF2, 78% in RPBE-D3, 101% in HSE06-D3 and 93% in ωB97M-V. All but one of those cases set a powder against the best site of a small patch of glass, which has deep hollows and strained Si. They leave out additions across a Si–O bond, by a rule made after the first results. On quartz, the one crystal, r²SCAN+rVV10's error was 5%. In 76 adsorptions of molecules on silicon and, less often, its oxide and nitride, mostly weak ones, the mean differences from our values corrected to CCSD(T) were 8% (0.05 eV) for r²SCAN+rVV10, 10% for rev-vdW-DF2, 12% for ωB97M-V, 15% for RPBE-D3 and 17% for HSE06-D3. In 70 random cases, two searches that were at least as thorough as this one differed by over 0.05 eV in five (by up to 1.2 eV, or about 50%), and in a sixth only one of them found a minimum with the molecule whole. So a lower structure is missed in a few per cent or more. In 25 cases, 1.3 to 2 times the area moved the energy by 0.02 eV on average (1%), and 0.19 at most. In 27 cases on nine crystalline faces, a slab half as thick again moved it by 0.01 eV on average (1%) and 0.08 at most, but on rutile TiO₂(110) the thickness moved it by up to 0.3 eV (12%). ", "notes": ["This is one patch of 1.5 nm² of one glass, whose sites differ from each other and from other patches'. It has strained small rings, and hollows about 5 Å deep. Its two silanols are a vicinal pair, with no hydrogen bond. One top Si is strongly flattened, and may be unusually reactive.", "The energies here count from a higher, metastable form."], "in_r²SCAN+rVV10": {"geometry": {"about": "A bond here is a distance within 0.4 Å of the sum of two covalent radii, or 0.3 Å with H.", "binding": "1 of its N is bonded to 1 Si of the surface.", "bonds_to_the_surface": {"adsorbate N (which had bonds to 2 C) to surface Si (which had bonds to 4 O)": {"ang": [1.88], "bond_index_ICOBI": [0.52]}}, "height_of_its_lowest_N_over_the_outermost_O_ang": 0.33, "its_most_changed_bonds_free_and_adsorbed_ang": {"C–N": [[1.345, 1.326], [1.322, 1.309], [1.318, 1.33], [1.359, 1.367]], "N–N": [[1.35, 1.357]], "C–H": [[1.078, 1.077], [1.078, 1.078]]}, "angles_free_and_adsorbed_deg": {"at its bonded N": [[102.7], [105.3]]}, "largest_move_in_the_slab_but_for_H_ang": {"O": 0.41}, "shortest_distance_to_its_periodic_images_ang": 7.88}, "parts_of_the_energy_eV": {"straining_the_slab": 1.05, "straining_the_adsorbate": 0.09, "joining_the_two_in_those_shapes": -2.89}, "rVV10's_term_within_the_whole_eV": -0.22, "bader_charges_e": {"net_on_the_adsorbate's_atoms": 0.06, "at_its_closest_bonds_before_and_after": {"adsorbate N (which had bonds to 2 C)": [-1.18, -1.46], "surface Si (which had bonds to 4 O)": [3.31, 3.33]}}, "dipole_of_the_free_adsorbate_debye": 2.85, "shift_of_the_vacuum_level_on_adsorption_eV": -1.19, "structure": {"about": "In Å, from the slab's nearest atom, with z along the outward normal.", "cell_ang": [[12.048, 0.0, 0.0], [-0.184, 12.041, 0.0], [0.0, 0.0, 31.0]], "adsorbate": ["C 1.46 -1.09 2.31", "N 0.88 -0.04 1.66", "C 1.20 1.04 2.36", "N 1.94 0.63 3.39", "N 2.11 -0.71 3.39", "H 1.39 -2.11 1.97", "H 0.93 2.05 2.12", "H 2.37 1.19 4.11"], "nearest_atoms_of_the_slab": ["Si 0.00 0.00 0.00", "O -0.74 1.48 0.52", "O 0.93 -1.40 -0.46", "O 1.00 0.97 -0.96", "O -1.52 -0.83 0.15", "O 2.57 4.70 1.51", "O 2.86 -4.74 0.97", "O 3.06 -3.05 -0.91", "O -1.79 3.77 0.84", "Si 2.11 -1.85 -1.49", "Si -2.08 2.27 0.20", "Si 4.01 -3.98 0.01", "H 3.50 4.84 1.74", "O 0.33 5.63 0.72"]}}, "orbital_levels_from_the_vacuum_eV": {"about": "A thin slab's edges differ from a thick crystal's, and may be those of either face. An empty level within 1.2 eV of the vacuum is left out.", "r²SCAN+rVV10": {"clean_slab_over_the_whole_zone": {"highest_filled": -8.0, "lowest_empty": -2.19}, "free_adsorbate": {"highest_filled": -6.96}, "with_the_adsorbate_on_the_mesh": {"highest_filled": -6.42, "lowest_empty": -1.95, "shares_of_those_on_the_adsorbate": [0.0, 0.97]}}, "HSE06": {"clean_slab_over_the_whole_zone": {"highest_filled": -8.93, "lowest_empty": -2.01}, "free_adsorbate": {"highest_filled": -7.57}, "with_the_adsorbate_on_the_mesh": {"highest_filled": -7.32, "lowest_empty": -1.48, "shares_of_those_on_the_adsorbate": [0.01, 0.96]}}}, "runs_below": "They are those on the slab with its adsorbate, and any that ran out of memory. The references' had like inputs, and are left out with their warnings. The first steps were stopped after six on purpose, which the DFT code can call a failure.", "run_times": ["relaxations with a learned potential, and not DFT (103 atoms): 63 s on one shared H100.", "search for poses with the learned potential PET-MAD-S 1.6.0 and D3 (103 atoms): 1,346 s on 16 vCPUs (AMD EPYC).", "r²SCAN+rVV10 first steps from several poses in the DFT code, 3 runs (103 atoms): 213 to 460 s each on 8 vCPUs (AMD EPYC, Intel Xeon).", "r²SCAN+rVV10 relaxation, 5 runs (103 atoms): 184 to 322 s each on 8 vCPUs (AMD EPYC, Intel Xeon).", "r²SCAN+rVV10 single point, 2 runs (103 atoms): 338 to 407 s each on 8 vCPUs (Intel Xeon).", "rev-vdW-DF2 and RPBE single points (103 atoms): 48 s on 8 vCPUs (Intel Xeon).", "HSE06 single point (103 atoms): 355 s on 8 vCPUs (Intel Xeon).", "run in the DFT code that needed more memory: 430 s on 8 vCPUs (Intel Xeon).", "ωB97M-V single point (103 atoms): 313 s on 16 vCPUs (AMD EPYC)."]}